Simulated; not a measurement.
{"formula": "Zn2TeSe", "space_group": "R3m", "property": "point defect", "of": {"defect": "F on Te's site"}, "method": {"name": "HSE06 supercell at one k-point, with the atoms held where r²SCAN+rVV10 left them after a search in PBEsol, and corrected for its size", "program": "VASP 6.6.1, with our DFT code for the band gap and the permittivities, and pydefect 0.10.1 for the correction", "known_error": "Twenty donors' levels were 0.13 eV from measured ones on average, but the eight deeper than 0.1 eV were 0.3 off and the worst 1.2."}, "notes": ["Charges from +1 to −1 were calculated, in a supercell of 48 atoms whose images lie 11.0 Å apart. There, at one mean-value k-point, away from Γ, VASP relaxed eleven defect structures with PBEsol, and then, with r²SCAN+rVV10, the best at each charge that the defect held. A relaxation stops, often at its first step in the second functional, once it is predicted to gain under 4 meV more in the first or 8 meV in the second, and that gain is counted. One that runs out of steps may have up to 50 meV left. The size correction (after Kumagai and Oba) uses a static permittivity of 10.0 to 10.2 by axis.", "Only the nearest neighbours are listed, so longer bonds may be left out.", "The remaining notes are on the crystal's structure and ground state.", "Without spin–orbit coupling, a narrow gap in r²SCAN+rVV10 of a compound of Sb, Te, Hg or Tl can be too wide as well as too narrow.", "With spin–orbit coupling a gap in r²SCAN+rVV10 is usually too narrow, so it needn't be nearer the real one than the gap without."], "caution": "The crystal's structure or ground state is in some doubt; see the notes after the results.", "structure": {"cell": {"a": 4.151, "c": 20.311}, "sites": [["Zn", "3a", 0, 0, 0], ["Zn", "3a", 0, 0, 0.4894], ["Te", "3a", 0, 0, 0.6189], ["Se", "3a", 0, 0, 0.1201]], "relaxed_in": "r²SCAN+rVV10", "starting_structure": "a calculated one from the Materials Project"}, "values": {"host_band_gap_eV": 1.55, "stable_charges": [1, -1], "transition_levels": [{"charges": "+1/-1", "above_valence_band_eV": 1.38, "below_conduction_band_eV": 0.16}]}, "ground_state": {"method": "r²SCAN+rVV10", "program": "our DFT code", "energy_above_hull_meV_per_atom": 31, "magnetic_order": "none"}, "notes_on_the_results": {"notes": ["VASP then ran HSE06 on three of the defect's structures and on the perfect cell, with the atoms held. Those are the states that were stable in r²SCAN or might become so, and the hybrid hasn't tested any other charge. The valence-band top is the perfect cell's highest level, moved by r²SCAN's step from its k-point to the true top, and the gap of 1.5 eV is HSE06's by our DFT code. These values leave out spin–orbit coupling, which narrows the ground state's gap by 0.26 eV.", "As the Fermi level rises through the gap, the defect's charge goes from +1 to −1. (+1/−1) lies 1.38 eV above the valence-band top and 0.16 eV below the conduction-band bottom. It takes more than one electron at once (negative U), and there the charge 0 lies 0.14 eV higher by a hydrogen-like estimate.", "Counting from the valence-band top, the study from r²SCAN+rVV10's energies, in the same gap, has (+1/−1) at 1.23 eV.", "At a charge of +1, it has 3 Zn at 2.11 to 2.37 Å, where Te had 4 Zn at 2.59 to 2.63 Å (of which 1 Zn is now 3.96 Å away), and lies 0.7 Å off the site. At a charge of −1, it has 2 Zn at 1.99 to 2.03 Å, where Te had 4 Zn at 2.59 to 2.63 Å (of which 2 Zn are now 2.86 to 2.95 Å away), and lies 1.2 Å off the site, and 2 Zn atoms have moved 0.8 to 0.9 Å towards the defect's site.", "The remaining notes are on the crystal's structure and ground state.", "Another structure of this formula, one from Alexandria in space group I-42d, lies 17 meV per atom below the crystal."]}, "run_times": {"this_property": ["Our DFT code, r²SCAN single point, 2 runs (4 atoms): 4 s (108 k-points) and 7 s (392 k-points) on 4 vCPUs.", "Our DFT code, r²SCAN single point with band energies, 3 runs (4 atoms): from 5 s (108 k-points, bands at 68 k-points) to 9 s (108 k-points, bands at 3 k-points) on 4 vCPUs, summing to 19 s.", "Our DFT code, HSE06 single point (4 atoms, 196 k-points): 26 s on 16 vCPUs (Intel Xeon).", "Our DFT code, r²SCAN DFPT Γ-point phonons, permittivity and Born charges with their ground state (4 atoms, 256 k-points, 864-point k-mesh for the density and further k-points of its own for the field's response): 2.5 min on 4 vCPUs (Intel Xeon Platinum 8488C).", "pydefect, finite-size charge corrections, 12 runs: 2 to 3 s each on 4 vCPUs, summing to 34 s.", "Its runs, timed or not, include those on the perfect crystal, and the semilocal search for the defect's structures."]}}